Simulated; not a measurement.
{"property": "hyperfine couplings of a paramagnetic defect, as ESR and ENDOR would see them", "host": "4H-SiC", "formula": "SiC", "defect": "an interstitial Fe", "symbol": "Fe_i", "charge": 0, "spin_S": "1", "method": "Every coupling is calculated by DFT, and not measured, in the plane-wave PAW program VASP 6.6.1 (a patched build), with the tensors as in Szász, Hornos, Marsman and Gali (Phys. Rev. B 88, 075202). Each is under its method's name: the screened hybrid HSE06; DD-PBE0, an unscreened hybrid with a share of 1/ε∞ = 0.151 of exact exchange (with ε∞ from r²SCAN in our DFT code); the meta-GGA r²SCAN; or the GGA PBEsol. With less exact exchange a trapped carrier tends to spread further. The cell has 160 sites, on r²SCAN's lattice from our DFT code, with the Γ point alone, a cutoff of 400 eV and the PAW files C, Fe_pv and Si_GW. The starting structure and the spin came from an earlier search over sites, shapes and spins, in r²SCAN and HSE06 in our DFT code. HSE06 relaxed it at that spin, aiming at forces under 0.05 eV/Å. Each method was then made self-consistent at that one structure and spin, from HSE06's orbitals. To show the one k-point's error, which is probably smaller in the hybrids, PBEsol was also run on a 2×2×2 Monkhorst–Pack mesh. The contact term includes VASP's perturbative term for the core's polarisation at C and Fe, which VASP finds with a GGA's potential in every method. It leaves out the frozen core's polarisation at Si. No zero-field splitting is given, since this method can't give one for spins on heavier atoms or on separate anions. The calculation is scalar-relativistic, with no spin–orbit coupling, and so has no g shift and no orbital term. It has no vibrations either. Nuclear spins, moments and abundances are from EasySpin's table, after Stone (IAEA INDC(NDS)-0658 and 0650).", "lab_check": "For transition-metal guests' own nuclei, the method missed its check against 28 measured couplings: HSE06's median error in a coupling's size was 39%, with 8 within 30%. DD-PBE0's was 39%, r²SCAN's 51% and PBEsol's 48%. Even the 16 d³ and d⁵ ions of V to Fe, which have little orbital moment, were all too small in size in HSE06, by 30 to 57%. The 5 d⁷ and d⁸ ions of Co, Ni and Cu, whose orbital term is left out, were all too large, by 15 to 216%. For nuclei other than transition-metal guests' own, the method passed its check against 73 measured couplings of 45 centres: HSE06's median error in a coupling's size was 7%, with 65 within 30%. DD-PBE0's was 7%, r²SCAN's 10% and PBEsol's 19%. HSE06's median error in 16 measured quadrupole couplings' sizes was 8%, and 58 of 71 centres had the point group of their source's model. Signs weren't checked, and many of the measured values were read from abstracts or from others' tables. Another 8 measured centres have no finished calculation.", "known_error": "In tests in HSE06 on a few centres, the largest coupling of the atom with the most spin changed by up to 7% in a cell twice as large (5 centres, in SiC, AlN, Si₃N₄ and HfO₂), by up to 3% with a higher cutoff and finer grids (9 centres), and by under 1% when relaxed further (10). In the first two of those tests, weaker couplings changed by up to 11% and 6%. All of those were at the Γ point. For five more centres in smaller cells of InGaZnO₄, In₂O₃ and ZnO, three of them at a mean-value point, the higher cutoff and finer grids changed none by over 4%. In narrower gaps the spin reaches further, and the errors are larger: for Se⁺ in Si, in PBEsol, 512 sites on a mesh changed the nearest Si's coupling by about 20%, and a weaker one by over a factor of two. Each PAW file was tested on a few small radicals or free ions, against all-electron X2C in PySCF in the same functional, with the coupling's operator by our own code. Each isotope below has VASP's error in a for the worst test with s-like spin, and for the worst with pure p or d spin, whose a comes from polarisation alone, where there was such a test. Those errors are percentages of the all-electron HSE06 value, and a positive one lies on the side away from zero. With p or d spin, much of r²SCAN's and PBEsol's difference from HSE06 in a is this error in the core's treatment, so b and the atoms' spins compare the functionals more fairly. The field gradients weren't tested in that way. Quadrupole couplings of B, Zn, Ga, Ge and In may be somewhat off. Searching 47 defects again, with three times the random moves, found a state that was over 0.1 eV lower at 5 of their 154 stable charges (3%), all in oxides.", "definitions": "Couplings are for H = S·A·I, with the state's whole spin S, and include the sign of the isotope's magnetic moment. The isotropic part a is the contact term. The axial part b is half of the dipolar principal value of largest size, so an axial tensor has a + 2b along its axis and a − b across it. At g = 2, 28.0 MHz splits a line by 1 mT. Vzz is the electric field gradient's principal value of largest size, and η is |Vxx − Vyy|/|Vzz|. In the methods other than HSE06, b and Vzz are from the principal values whose axes lie nearest to HSE06's. An atom's spin is the net spin, in electrons, of all the space that is nearer to it than to any other atom, so a vacancy's is shared among its neighbours. The parts by angular momentum are those within its PAW sphere, which misses much of a diffuse orbital and can take in some of a neighbour's. Places are in Å from the defect's middle. They and the axes are in the Cartesian frame of the primitive cell below. A small v is a vacancy.", "notes": ["Spin lies in the d shell of Fe. Except in high-spin d⁵ and octahedral d³, the missing orbital term can change its couplings by up to a factor of three, or even their sign."], "structure_in_HSE06": {"in_words": "One Fe lies between the sites, with 4 C at 1.83 to 2.05 Å and 6 Si at 2.21 to 2.33 Å.", "atoms_as_element_x_y_z_spin": ["Fe 0.00 0.00 0.00 1.68", "C 0.01 0.00 -1.83 0.24", "C -1.62 -0.94 0.83 0.01", "C 1.63 -0.93 0.83 0.01", "C 0.01 1.87 0.83 0.01", "Si -1.65 -0.96 -1.12 0.01", "Si 0.01 1.91 -1.13 0.01", "Si 1.66 -0.95 -1.13 0.01", "Si -1.58 0.91 1.44 0.00", "Si 0.00 -1.82 1.44 0.00", "Si 1.59 0.92 1.45 0.00"]}, "spin_on_all_atoms_by_element": {"HSE06": {"C": 0.31, "Fe": 1.68, "Si": 0.01}, "DD-PBE0": {"C": 0.38, "Fe": 1.55, "Si": 0.06}, "r²SCAN": {"C": 0.41, "Fe": 1.5, "Si": 0.09}, "PBEsol": {"C": 0.56, "Fe": 1.3, "Si": 0.14}, "PBEsol on the mesh": {"C": 0.54, "Fe": 1.31, "Si": 0.16}}, "isotopes": {"⁵⁷Fe": {"I": "1/2", "γ/2π_MHz/T": 1.379, "natural_abundance_percent": 2.119, "tests_on_radicals": {"with pure d spin": {"all_electron_a_in_HSE06_MHz": -40.0, "VASP's_error_percent": {"HSE06": -3, "r²SCAN": 23, "PBEsol": 2}}}}, "²⁹Si": {"I": "1/2", "γ/2π_MHz/T": -8.465, "natural_abundance_percent": 4.6832, "tests_on_radicals": {"with s-like spin": {"all_electron_a_in_HSE06_MHz": -416, "VASP's_error_percent": {"HSE06": 1, "r²SCAN": -5, "PBEsol": 2}}, "with pure p spin": {"all_electron_a_in_HSE06_MHz": -145, "VASP's_error_percent": {"HSE06": 3, "r²SCAN": -15, "PBEsol": 8}}, "VASP's_error_in_b_in_HSE06_percent": -1}}, "¹³C": {"I": "1/2", "γ/2π_MHz/T": 10.708, "natural_abundance_percent": 1.07, "tests_on_radicals": {"with s-like spin": {"all_electron_a_in_HSE06_MHz": 288, "VASP's_error_percent": {"HSE06": 1, "r²SCAN": 9, "PBEsol": 5}}, "with pure p spin": {"all_electron_a_in_HSE06_MHz": 83.2, "VASP's_error_percent": {"HSE06": 5, "r²SCAN": 40, "PBEsol": 19}}, "VASP's_error_in_b_in_HSE06_percent": 3}}}, "about_the_shells": "No symmetry was imposed on the runs. The approximate point group has those of the crystal's operations that keep the nearby atoms within 0.07 Å (0.2 Å in a flexible network, if its bonds match), and the main spins and their couplings within 15%, in HSE06 or on a mesh if one was run. Spins and tensors are averaged over it, since the supercell and its k-point often have less symmetry than the defect. Where they split like nuclei by more than that, the group found is too low. A shell is the nuclei of one element that lie about as far from the defect's middle and whose principal values match within about 5% of the largest, by symmetry or by chance. Its values are their mean, and its place, neighbours and axis are those of one of them. Only the defect's own atoms, those with the most spin and the most strongly coupled are given, and none that lies nearly as close to the defect's image in the next cell. The values are for one frozen structure, whose spin can be gathered on fewer atoms than ESR finds. A real centre that hops or tunnels between like distortions shows their average, and one on another of the host's sites may differ.", "approximate_point_group": "C3v", "shells": [{"nucleus": "⁵⁷Fe", "count": 1, "role": "the defect's own and the one with the most spin in HSE06", "place_Å": "0.00 0.00 0.00", "neighbours": "4 C at 1.83 to 2.05 Å and 6 Si at 2.21 to 2.33 Å", "spin_on_each_atom": {"HSE06": 1.678, "DD-PBE0": 1.555, "r²SCAN": 1.504, "PBEsol": 1.299, "PBEsol on the mesh": 1.307}, "spin_in_its_sphere_in_HSE06": {"s": 0.008, "p": 0.027, "d": 1.63}, "isotropic_a_MHz": {"HSE06": -13.1, "DD-PBE0": -12.1, "r²SCAN": -8.63, "PBEsol": -10.4, "PBEsol on the mesh": -10.4}, "core's_part_of_a_in_HSE06_MHz": -26.4, "axial_b_MHz": {"HSE06": 3.69, "DD-PBE0": 3.72, "r²SCAN": 2.52, "PBEsol": 3.77, "PBEsol on the mesh": 3.68}, "principal_values_in_HSE06_MHz": [-16.8, -16.8, -5.71], "axis_of_b_in_HSE06": "0.00 0.00 1.00"}, {"nucleus": "²⁹Si", "count": 3, "place_Å": "-1.65 -0.96 -1.12", "from_the_nearest_atom_with_the_most_spin_Å": 2.21, "neighbours": "4 C at 1.85 to 2.05 Å and 1 Fe at 2.21 Å", "spin_on_each_atom": {"HSE06": 0.005, "DD-PBE0": 0.012, "r²SCAN": 0.015, "PBEsol": 0.022, "PBEsol on the mesh": 0.023}, "spin_in_its_sphere_in_HSE06": {"s": -0.003, "p": -0.004, "d": 0.005}, "isotropic_a_MHz": {"HSE06": 14.0, "DD-PBE0": 12.4, "r²SCAN": 11.6, "PBEsol": 8.84, "PBEsol on the mesh": 8.81}, "axial_b_MHz": {"HSE06": -1.94, "DD-PBE0": -1.85, "r²SCAN": -1.88, "PBEsol": -1.58, "PBEsol on the mesh": -1.63}, "principal_values_in_HSE06_MHz": [16.9, 15.0, 10.2], "axis_of_b_in_HSE06": "-0.02 -0.01 1.00"}, {"nucleus": "²⁹Si", "count": 3, "place_Å": "3.11 -1.79 1.43", "from_the_nearest_atom_with_the_most_spin_Å": 3.86, "neighbours": "4 C at 1.81 to 1.89 Å", "spin_on_each_atom": {"HSE06": 0.001, "DD-PBE0": 0.003, "r²SCAN": 0.004, "PBEsol": 0.006, "PBEsol on the mesh": 0.007}, "spin_in_its_sphere_in_HSE06": {"s": 0.003, "p": 0.003, "d": -0.001}, "isotropic_a_MHz": {"HSE06": -12.7, "DD-PBE0": -12.4, "r²SCAN": -12.9, "PBEsol": -10.9, "PBEsol on the mesh": -12.1}, "axial_b_MHz": {"HSE06": -1.14, "DD-PBE0": -1.2, "r²SCAN": -1.25, "PBEsol": -1.33, "PBEsol on the mesh": -1.31}, "principal_values_in_HSE06_MHz": [-14.9, -11.6, -11.5], "axis_of_b_in_HSE06": "0.76 -0.44 0.48"}, {"nucleus": "¹³C", "count": 1, "place_Å": "0.01 0.00 -1.83", "from_the_nearest_atom_with_the_most_spin_Å": 1.83, "neighbours": "1 Fe at 1.83 Å and 4 Si at 1.84 to 2.05 Å", "spin_on_each_atom": {"HSE06": 0.24, "DD-PBE0": 0.264, "r²SCAN": 0.267, "PBEsol": 0.313, "PBEsol on the mesh": 0.308}, "spin_in_its_sphere_in_HSE06": {"s": 0.003, "p": 0.116}, "isotropic_a_MHz": {"HSE06": -3.56, "DD-PBE0": -2.77, "r²SCAN": 8.67, "PBEsol": -0.13, "PBEsol on the mesh": -0.24}, "core's_part_of_a_in_HSE06_MHz": -13.2, "axial_b_MHz": {"HSE06": -4.16, "DD-PBE0": -4.78, "r²SCAN": -4.86, "PBEsol": -6.0, "PBEsol on the mesh": -5.82}, "principal_values_in_HSE06_MHz": [-11.9, 0.6, 0.6], "axis_of_b_in_HSE06": "0.00 0.00 1.00"}, {"nucleus": "²⁹Si", "count": 1, "place_Å": "0.01 0.00 -3.67", "from_the_nearest_atom_with_the_most_spin_Å": 3.67, "neighbours": "4 C at 1.84 to 1.88 Å", "spin_on_each_atom": {"HSE06": 0.017, "DD-PBE0": 0.019, "r²SCAN": 0.016, "PBEsol": 0.025, "PBEsol on the mesh": 0.025}, "spin_in_its_sphere_in_HSE06": {"s": -0.002, "p": -0.005, "d": 0.01}, "isotropic_a_MHz": {"HSE06": 7.96, "DD-PBE0": 8.02, "r²SCAN": 9.48, "PBEsol": 6.84, "PBEsol on the mesh": 6.9}, "axial_b_MHz": {"HSE06": -0.09, "DD-PBE0": -0.08, "r²SCAN": -0.01, "PBEsol": -0.09, "PBEsol on the mesh": -0.09}, "principal_values_in_HSE06_MHz": [8.04, 8.04, 7.79], "axis_of_b_in_HSE06": "0.00 0.00 1.00"}, {"nucleus": "¹³C", "count": 3, "place_Å": "-1.54 -0.89 -4.27", "from_the_nearest_atom_with_the_most_spin_Å": 4.63, "neighbours": "4 Si at 1.88 to 1.89 Å", "spin_on_each_atom": {"HSE06": 0.012, "DD-PBE0": 0.013, "r²SCAN": 0.014, "PBEsol": 0.017, "PBEsol on the mesh": 0.018}, "spin_in_its_sphere_in_HSE06": {"s": 0.001, "p": 0.006}, "isotropic_a_MHz": {"HSE06": 3.88, "DD-PBE0": 4.14, "r²SCAN": 4.8, "PBEsol": 4.63, "PBEsol on the mesh": 4.87}, "core's_part_of_a_in_HSE06_MHz": -0.52, "axial_b_MHz": {"HSE06": 0.73, "DD-PBE0": 0.8, "r²SCAN": 0.83, "PBEsol": 0.99, "PBEsol on the mesh": 0.98}, "principal_values_in_HSE06_MHz": [5.33, 3.18, 3.12], "axis_of_b_in_HSE06": "0.62 0.36 0.70"}, {"nucleus": "¹³C", "count": 3, "place_Å": "1.63 -0.93 0.83", "from_the_nearest_atom_with_the_most_spin_Å": 2.05, "neighbours": "4 Si at 1.81 to 1.96 Å and 1 Fe at 2.05 Å", "spin_on_each_atom": {"HSE06": 0.006, "DD-PBE0": 0.014, "r²SCAN": 0.017, "PBEsol": 0.031, "PBEsol on the mesh": 0.029}, "spin_in_its_sphere_in_HSE06": {"p": 0.004}, "isotropic_a_MHz": {"HSE06": -1.48, "DD-PBE0": -1.28, "r²SCAN": -0.25, "PBEsol": -0.61, "PBEsol on the mesh": -0.61}, "core's_part_of_a_in_HSE06_MHz": -0.58, "axial_b_MHz": {"HSE06": 1.62, "DD-PBE0": 1.76, "r²SCAN": 1.81, "PBEsol": 2.15, "PBEsol on the mesh": 2.04}, "principal_values_in_HSE06_MHz": [-4.16, -2.04, 1.77], "axis_of_b_in_HSE06": "0.86 -0.50 -0.05"}, {"nucleus": "²⁹Si", "count": 3, "place_Å": "1.59 0.92 1.45", "from_the_nearest_atom_with_the_most_spin_Å": 2.33, "neighbours": "4 C at 1.87 to 1.94 Å and 1 Fe at 2.33 Å", "spin_on_each_atom": {"HSE06": -0.005, "DD-PBE0": -0.001, "r²SCAN": 0.003, "PBEsol": 0.005, "PBEsol on the mesh": 0.005}, "spin_in_its_sphere_in_HSE06": {"p": 0.005, "d": -0.004}, "isotropic_a_MHz": {"HSE06": -0.74, "DD-PBE0": -0.22, "r²SCAN": -1.58, "PBEsol": 0.59, "PBEsol on the mesh": 0.17}, "axial_b_MHz": {"HSE06": -1.47, "DD-PBE0": -1.52, "r²SCAN": -1.66, "PBEsol": -1.53, "PBEsol on the mesh": -1.5}, "principal_values_in_HSE06_MHz": [-3.69, 1.53, -0.07], "axis_of_b_in_HSE06": "-0.50 0.87 0.00"}], "agreement_between_methods": {"about": "Each is against HSE06. The overlap is 1 − Σ|s − s′|/Σ(|s| + |s′|) over all atoms, and is 1 where their spins are the same. The counts and the mean are over the shells above that have a principal value of 5 MHz or more in HSE06, and the mean is of the changes' sizes, in the principal value whose axis lies nearest to that of HSE06's largest.", "DD-PBE0": {"overlap_of_the_atoms'_spins": 0.94, "shells_with_the_same_sign_of_a": "6 of 6", "same_strongest_shell": false, "mean_change_in_the_largest_principal_value_percent": 5}, "r²SCAN": {"overlap_of_the_atoms'_spins": 0.92, "shells_with_the_same_sign_of_a": "5 of 6", "same_strongest_shell": false, "mean_change_in_the_largest_principal_value_percent": 31}, "PBEsol": {"overlap_of_the_atoms'_spins": 0.82, "shells_with_the_same_sign_of_a": "6 of 6", "same_strongest_shell": false, "mean_change_in_the_largest_principal_value_percent": 17}}, "host_crystal": {"space_group": "P6_3mc", "primitive_cell_Å": ["3.0779 0.0000 0.0000", "-1.5390 2.6655 0.0000", "0.0000 0.0000 10.0772"], "supercell_matrix": [[0, 4, 0], [2, -1, -1], [-5, -2, 0]], "nearest_image_Å": 12.3}, "run_times": ["a rough start in PBEsol or PBEsol+U, an HSE06 relaxation, and the couplings in HSE06 and then in the three other methods, and in PBEsol on a mesh, in VASP (161 atoms): 4,575 s on 16 vCPUs (AMD EPYC)."]}